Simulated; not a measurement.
{"material": "amorphous Ge₅₀As₁₄Te₂₆Se₁₀", "family": "selector and phase-change alloys", "design": {"base": "Ge", "second": "Te", "second_percent": 26, "third": "As", "third_percent": 14, "fourth": "Se", "fourth_percent": 10}, "nominal_atomic_percent": {"As": 14.0, "Ge": 50.0, "Se": 10.0, "Te": 26.0}, "method": "A learned potential (a NEP) cooled 6 melts of about 100 atoms (starting temperature 1200 K) at 0.7 K/ps, under 0.3 GPa, and another, PET-MAD, annealed them. r²SCAN+rVV10 then relaxed each glass's atoms and volume at 0 K. The melts were cooled under a load, which was chosen to bring six trial glasses near their measured densities. So fast a quench leaves more disorder than a real glass has, and the composition may really crystallise or unmix. VASP then calculated the cells in r²SCAN+rVV10 at one k-point, without spin. A cell counts as relaxed if no force is over 0.15 eV/Å. A learned potential proposes how the ions follow a strain or a field, and directions in which it slides are pinned. That can leave one cell's modulus a fifth too high. The moduli are Voigt's averages, an upper bound. Neighbours are counted within 0.4 Å of the sum of their covalent radii but not across four-membered rings, and their means are over the atoms. The mean bond length averages each kind of bond's median. The formation energy is from the elements' crystals and molecules, whose runs had their own cutoff and k-meshes, with no correction. The electrons' responses are plain r²SCAN's. The spectrum is of independent electrons on a finer mesh, with the empty bands raised by HSE06's shift. Tauc's line is fitted where α is 100,000 to 400,000 per cm. The index is at 1550 nm, from that spectrum alone. The index leaves out the defects' absorption, below the Tauc gap or under 0.25 eV in r²SCAN. A nearly gapless cell's index can be a fifth from the others'.", "check_against_measurements": {"summary": "Against measurements on chalcogenide films and glasses, this method's mean error, and its root-mean-square error in a change, were: density 3% low and 4% (32 cases, and 1 with no value); Young's modulus 14% low and 20% (32 cases); index 7% high and 11% (18 cases); dielectric constant κ 4% high and 24% (8 cases, and 2 with no value); Tauc gap 22% low and 29% (27 cases). Over amorphous materials of all sorts, they were 1% high and 2% for 50 bond lengths, and 1% high and 13% for 53 coordination numbers. Between like materials the Tauc gap did no better than predicting no change. There were too few cases to judge dielectric constant κ. No formation energy or thermal conductivity was compared.", "properties": {"density": {"bar": "met", "least_change_taken_as_resolved": "10%"}, "Young's modulus": {"bar": "missed, with an error in a change of 20%, against a bar of 13% and 44% for predicting no change", "least_change_taken_as_resolved": "22%"}, "refractive index": {"bar": "missed, with an error in a change of 11%, against a bar of 3.5% and 22% for predicting no change", "least_change_taken_as_resolved": "13%"}, "mean bond length": {"bar": "missed, with an error in a change of 2.7% among films, against a bar of 2% and 22% for predicting no change", "least_change_taken_as_resolved": "4%"}, "mean coordination number": {"bar": "missed, with an error in a change of 13% (15% among films), against a bar of 10% and 69% for predicting no change", "least_change_taken_as_resolved": "17%"}}, "failed": {"Tauc gap, between like materials": "an error in a change of 29%, against a bar of 9% and 24% for predicting no change"}}, "remarks": ["Tauc's line is fitted to the cells' mean r²SCAN spectrum of independent electrons, raised by that much, where α is 100,000 to 400,000 cm⁻¹."], "caution": "Some of these results are doubtful; see the notes after them.", "density_g_per_cm3": {"mean": 5.234, "standard_error": 0.032, "cells": 6}, "youngs_modulus_gpa": {"mean": 35.171, "standard_error": 1.164, "cells": 6}, "refractive_index": {"mean": 4.623, "standard_error": 0.101, "cells": 4}, "static_dielectric_constant": {"mean": 25.076, "standard_error": 0.188, "cells": 2}, "tauc_gap_ev": {"mean": 0.382, "standard_error": 0.055, "cells": 4}, "mean_coordination": {"mean": 3.167, "standard_error": 0.013, "cells": 6}, "mean_bond_length_angstrom": {"mean": 2.565, "standard_error": 0.007, "cells": 6}, "formation_energy_ev_per_atom": {"mean": 0.053, "standard_error": 0.002, "cells": 6}, "reuss_lower_bound_on_youngs_modulus_gpa": 32.724, "neighbours": {"As": {"As": {"number": 0.429, "median_distance_angstrom": 2.477}, "Ge": {"number": 2.488, "median_distance_angstrom": 2.489}, "Se": {"number": 0.06, "median_distance_angstrom": 2.425}, "Te": {"number": 0.19, "median_distance_angstrom": 2.654}}, "Ge": {"As": {"number": 0.697, "median_distance_angstrom": 2.489}, "Ge": {"number": 1.46, "median_distance_angstrom": 2.525}, "Se": {"number": 0.433, "median_distance_angstrom": 2.436}, "Te": {"number": 1.173, "median_distance_angstrom": 2.684}}, "Se": {"As": {"number": 0.083, "median_distance_angstrom": 2.425}, "Ge": {"number": 2.167, "median_distance_angstrom": 2.436}}, "Te": {"As": {"number": 0.103, "median_distance_angstrom": 2.654}, "Ge": {"number": 2.256, "median_distance_angstrom": 2.684}}}, "spectrum": {"note": "Near and below the gap it includes the defect states that so fast a quench leaves.", "photon_energy_ev": [0.4, 0.9, 1.4, 1.9, 2.4, 2.9, 3.4], "epsilon_2": [5.004, 8.681, 10.921, 12.759, 14.306, 15.738, 15.849]}, "notes_on_the_results": {"remarks": ["Cell 1 gave no response to a field. Its ε∞ was very uneven or far too large, as a level in the gap can make it, and is left out.", "Cell 2 gave no response to a field. Its gap in r²SCAN is under 0.25 eV, which is too narrow for a finite field.", "Cell 4's response to a field is kept, but is doubtful. Its gap in r²SCAN is under 0.25 eV on the spectrum's finer mesh, and defect levels often inflate such a cell's ε∞, which here is 17.4.", "Where a cell's gap on that mesh is over 0.25 eV, ε∞ is 15.2.", "HSE06's highest filled and lowest empty levels at Γ, which may be a defect's, lie 0.62, 0.52, 0.84, 0.64 eV apart in the cells. It puts the six levels on each side of the gap 0.27 eV further apart, on average, than r²SCAN does.", "The cells' own indices are 4.781, 4.785, 4.369, 4.564, and those cells' mean density is 5.250 g/cm³.", "These cells' mean spectrum absorbs at the index's wavelength (α is about 70,000 cm⁻¹), so that figure is the real part."]}, "run_times": ["melt and quench on a learned NEP in LAMMPS, and an anneal on PET-MAD-S 1.6, 6 runs (100 atoms): 1,113 to 1,326 s each on 4 vCPUs (AMD EPYC).", "r²SCAN+rVV10 relaxation in VASP, 6 runs (100 atoms): 490 to 1,081 s each on 16 vCPUs (AMD EPYC, Intel Xeon).", "r²SCAN response to a field in VASP, 3 runs (100 atoms): 1,694 to 3,841 s each on 16 vCPUs (AMD EPYC, Intel Xeon).", "r²SCAN+rVV10 force constants in VASP, 3 runs (100 atoms): 385 to 641 s each on 16 vCPUs (AMD EPYC, Intel Xeon).", "r²SCAN+rVV10 elastic constants in VASP, 6 runs (100 atoms): 614 to 962 s each on 16 vCPUs (AMD EPYC, Intel Xeon).", "HSE06 levels in VASP, 4 runs (100 atoms): 155 to 221 s each on 16 vCPUs (AMD EPYC, Intel Xeon).", "r²SCAN optical spectrum in VASP, 4 runs (100 atoms): 437 to 682 s each on 16 vCPUs (AMD EPYC).", "r²SCAN response to a field in VASP, with no result: 71 s on 16 vCPUs (Intel Xeon)."]}